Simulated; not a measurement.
{"formula": "YFeO3", "space_group": "Pnma", "property": "lattice thermal conductivity", "of": {"temperature_K": 600}, "method": {"name": "the phonons' Boltzmann equation with three-phonon, four-phonon and isotope scattering but none by spins, and wave-like tunnelling between branches, on forces from r²SCAN+U", "program": "The DFT code, phono3py 4.13 and FourPhonon 1.3, with our own scripts for the force constants", "known_error": "In our test of r²SCAN near 300 K on 7 crystals with such strongly damped phonons, it was typically a factor of 1.4 from the measured value, and mostly too low. None of those was a metal or a magnet, or held hydrogen."}, "notes": ["The conductivity is a mean over directions, for the perfect lattice as it is at 0 K, whether or not that survives to this temperature.", "The force constants were fitted to the forces in 70 randomly displaced supercells, with Born charges found by perturbation theory with PBEsol+U, on the crystal as relaxed in that, with a U of 3.5 eV on Fe.", "The forces are those of the antiferromagnetic state that was calculated, at 0 K. Heat that the spins carry is left out, and so is their scattering of phonons. That scattering would lower the lattice's part, above all where the spins are disordered. In our test at 300 K, MnF₂, MnO and MnTe, and NiO and Fe₂O₃ with a U, came out at 0.7 to 1.4 times their measured conductivities, but Cr₂O₃ at 3.4 times.", "The strongest bonds set the cubic forces' share, which says little of a loosely held atom.", "The carriers' medians are weighted by the heat that each mode carries, and that of the free path needn't be the product of the other two. These medians follow whichever modes still carry the heat, so more scattering can raise them.", "Branches are counted from the lowest at each wavevector.", "The phonons' mesh has 315 wavevectors, and a listed mode's share of the heat is that of all its equivalent wavevectors together. The modes nearest Γ also stand for the longer waves that the mesh misses, so their shares, and those of the lowest frequencies, depend on the mesh.", "Tunnelling between branches is in the conductivity, and is left out of the shares of the heat and of the medians.", "The grains' walls are taken to scatter every phonon. The values by axis within one grain have the bulk crystal's tunnelling.", "An element's sites are numbered in the order in which the structure lists them.", "The heat capacity and the diffusivity too are the vibrations' alone.", "Wavevectors q are in the reciprocal axes of the conventional cell.", "The remaining notes are on the crystal's structure and ground state.", "In our tests on oxides, the gap in r²SCAN with a U missed measured ones by 0.5 eV on average, and was about as often too wide as too narrow.", "r²SCAN+U can choose the wrong magnetic order, or give one to a crystal that really has none."], "caution": "Some of these results are doubtful; see the notes after them.", "values": {"conductivity_W_per_m_K": 3.0, "conductivity_by_axis_W_per_m_K": {"a": 3.0, "b": 3.0, "c": 3.1}, "isotopically_pure_conductivity_W_per_m_K": 3.0, "conductivity_in_100_nm_grains_W_per_m_K": 2.6, "conductivity_by_axis_within_one_100_nm_grain_W_per_m_K": {"a": 2.5, "b": 2.6, "c": 2.6}, "frequency_below_which_heat_is_carried_in_100_nm_grains_cm-1": {"50%": 80, "90%": 343}, "percent_of_heat_by_the_lowest_three_branches_in_100_nm_grains": 62, "lattice_thermal_diffusivity_mm2_per_s": 0.88, "isochoric_heat_capacity_MJ_per_m3_K": 3.44, "heat_carriers": {"median_free_path_nm": 17, "median_speed_km_per_s": 3.5, "median_lifetime_ps": 4.2, "percent_of_heat_capacity_that_carries_half_the_heat": 0.38}, "frequency_below_which_heat_is_carried_cm-1": {"50%": 75, "90%": 289}, "percent_of_heat_by_frequency_cm-1": {"0 to 50": 22, "50 to 100": 45, "100 to 150": 9, "150 to 200": 5, "200 to 250": 5, "250 to 300": 3, "300 to 350": 2, "350 to 400": 2, "400 to 450": 2, "over 450": 4}, "percent_of_heat_by_branch": {"1": 19, "2": 23, "3": 27, "4": 3, "5": 1, "6": 1, "7 to 60": 25}, "modes_that_carry_the_most_heat": [{"branch": 3, "at": "q = (0, 0, 1/9)", "equivalent_wavevectors": 2, "frequency_cm-1": 51, "speed_km_per_s": 7.2, "lifetime_ps": 17, "percent_of_heat": 6.5}, {"branch": 3, "at": "q = (1/7, 0, 0)", "equivalent_wavevectors": 2, "frequency_cm-1": 63, "speed_km_per_s": 7.1, "lifetime_ps": 9.9, "percent_of_heat": 5.1}, {"branch": 3, "at": "q = (0, 1/5, 1/9)", "equivalent_wavevectors": 4, "frequency_cm-1": 79, "speed_km_per_s": 6.5, "lifetime_ps": 5.2, "percent_of_heat": 3.6}, {"branch": 3, "at": "q = (1/7, 1/5, 0)", "equivalent_wavevectors": 4, "frequency_cm-1": 92, "speed_km_per_s": 6.9, "lifetime_ps": 4.3, "percent_of_heat": 3.5}, {"branch": 2, "at": "q = (1/7, 1/5, 1/9)", "equivalent_wavevectors": 8, "frequency_cm-1": 55, "speed_km_per_s": 3.6, "lifetime_ps": 7.6, "percent_of_heat": 2.9}, {"branch": 1, "at": "q = (1/7, 0, 1/9)", "equivalent_wavevectors": 4, "frequency_cm-1": 42, "speed_km_per_s": 3.6, "lifetime_ps": 14, "percent_of_heat": 2.9}, {"branch": 3, "at": "q = (1/7, 0, 1/9)", "equivalent_wavevectors": 4, "frequency_cm-1": 80, "speed_km_per_s": 6.8, "lifetime_ps": 3.7, "percent_of_heat": 2.8}, {"branch": 2, "at": "q = (1/7, 0, 0)", "equivalent_wavevectors": 2, "frequency_cm-1": 39, "speed_km_per_s": 4.4, "lifetime_ps": 13, "percent_of_heat": 2.6}], "heat_capacity_weighted_anharmonic_linewidth_percent_of_frequency": 5.4, "cubic_forces_at_classical_thermal_displacements_percent_of_harmonic": 20, "four_phonon_percent_of_heat_carrying_phonons_scattering": 14, "tunnelling_percent_of_conductivity": 26}, "structure": {"cell": {"a": 5.602, "b": 7.628, "c": 5.286}, "sites": [["Y", "4c", 0.0687, 0.25, 0.4811], ["Fe", "4a", 0, 0, 0], ["O", "4c", 0.459, 0.25, 0.6128], ["O", "8d", 0.1958, 0.558, 0.6929]], "relaxed_in": "r²SCAN+U (U = 2.5 eV on Fe)", "starting_structure": "a measured one from the Crystallography Open Database"}, "ground_state": {"method": "r²SCAN+U", "program": "dft", "energy_above_hull_meV_per_atom": 0, "magnetic_order": "antiferromagnetic"}, "notes_on_the_results": {"notes": ["The conductivity would be 13% higher without four-phonon scattering, and unchanged in the relaxation-time approximation.", "Our own correction for the longest sound waves, which phono3py's mesh samples poorly, gives 14% of the conductivity.", "Tunnelling isn't calculated again for the mean values without four-phonon scattering, with one isotope of each element and in grains, but is held at 0.78 W/(m K).", "By the fitted force constants, the lowest optical mode at Γ is 99 cm⁻¹, with 64% of its kinetic energy on Y, 21% on O (20% on O2) and 15% on Fe; and the lowest mode of the waves that double the cell, at q = (0, 1/2, 0), is 81 cm⁻¹, moving the atoms mostly along c, with 52% of its kinetic energy on Y, 26% on Fe and 22% on O (16% on O2).", "At 600 K its phonons are strongly damped. Heat then also shifts their frequencies, which is left out, and can change the value by a third or more.", "A separate calculation of its harmonic spectrum, by frozen waves, found no imaginary mode at its own wavevectors."]}, "run_times": {"this_property": ["Drawing of randomly displaced supercells: 2 s on 4 vCPUs (AMD EPYC).", "r²SCAN+U single point, 74 runs (spin-polarised): from 13 s (60 atoms, 6 k-points) to 57 s (100 atoms, 2×2×2 k-mesh) on 16 vCPUs (AMD EPYC), summing to 34 min.", "PBEsol+U single point (20 atoms, 36 k-points, spin-polarised): 11 s on 4 vCPUs (AMD EPYC).", "PBEsol+U single point (20 atoms, 180 k-points, spin-polarised): 10 s on 16 vCPUs (AMD EPYC).", "PBEsol+U relaxation (20 atoms, 36 k-points, spin-polarised, 6 steps): 14 s on 16 vCPUs (Intel Xeon).", "PBEsol+U single point with band energies, 2 runs (20 atoms, 180 k-points, spin-polarised): 10 s (bands at 5 k-points) and 18 s (bands at 102 k-points) on 16 vCPUs (AMD EPYC).", "PBEsol+U DFPT permittivity and Born charges with their ground state (20 atoms, 72 k-points, 288-point k-mesh for the field's response in a reduced basis, spin-polarised): 6.8 min on 16 vCPUs (AMD EPYC).", "phono3py and FourPhonon, phonon Boltzmann transport with three-phonon scattering and randomly sampled four-phonon processes, after a fit of force constants to given forces (20 atoms, 315 three-phonon q-points): 4.3 min on 16 vCPUs (AMD EPYC).", "Together these used 12 vCPU-hours."]}}